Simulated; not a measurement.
{"formula": "PbBi2S4", "space_group": "Pnma", "property": "a first look at the mean thermal expansion and, from orthorhombic up, each axis's", "method": {"name": "quasi-harmonic phonons in a learned potential, starting from the crystal as relaxed in r²SCAN+rVV10", "program": "the learned potential PET-MAD", "settings": {"potential": "PET-MAD"}, "run_in": "PET-MAD", "in_general": "The potential, not DFT, relaxes the crystal, whose phonons are calculated with it pulled and pushed. Grüneisen's relation gives the expansion, at the volume of 0 K. A potential's phonons can change erratically with strain. Which axis expands most is often wrong. The potential gives the forces and stresses. Our own scripts relax the crystal and take its compliance and force constants by finite differences, phonopy interpolates those, and the scripts sum over the modes."}, "caution": "Some of these results are doubtful; see the notes after them.", "structure": {"cell": {"a": 11.846, "b": 4.062, "c": 14.552}, "sites": [["Pb", "4c", 0.2426, 0.25, 0.1532], ["Bi", "4c", 0.0699, 0.25, 0.8924], ["Bi", "4c", 0.0943, 0.25, 0.3978], ["S", "4c", 0.0146, 0.25, 0.2139], ["S", "4c", 0.0587, 0.25, 0.5904], ["S", "4c", 0.2653, 0.25, 0.8006], ["S", "4c", 0.3433, 0.25, 0.5148]], "relaxed_in": "r²SCAN+rVV10", "starting_structure": "a measured one from the Crystallography Open Database"}, "values": {"mean_linear_thermal_expansion_at_300_K_by_a_learned_potential_in_10⁻⁶/K": null, "mean_linear_thermal_expansion_from_300_to_1000_K_by_a_learned_potential_in_10⁻⁶/K": null, "mean_Grüneisen_parameter_at_300_K_by_a_learned_potential": null, "thermal_pressure_coefficient_at_300_K_by_a_learned_potential_in_MPa/K": null, "Reuss_bulk_modulus_at_300_K_by_a_learned_potential_in_GPa": null, "heat_capacity_at_constant_pressure_at_300_K_by_a_learned_potential_in_J/(K·mol_of_atoms)": null, "thermal_expansion_along_a_at_300_K_by_a_learned_potential_in_10⁻⁶/K": null, "thermal_expansion_along_b_at_300_K_by_a_learned_potential_in_10⁻⁶/K": null, "thermal_expansion_along_c_at_300_K_by_a_learned_potential_in_10⁻⁶/K": null}, "notes_on_the_results": {"notes": ["Thermal expansion, quasi-harmonic to first order, in the learned potential PET-MAD, which learned r²SCAN. The potential itself relaxed the crystal, to 26.36 Å³ per atom, and every value here is for that structure, which DFT didn't relax. The expansion isn't settled, since some modes change so steeply with strain that the approximation fails by 300 K, as it does near a soft mode or in a very anharmonic crystal. Taken at face value it gives a mean linear coefficient of 37.0 × 10⁻⁶/K. The numbers that follow may be far off, and aren't counted as results. The phonons are on a dense mesh, with the crystal pulled and pushed a little. The axes are those of its cell in Pnma, with a = 12.30, b = 4.07 and c = 14.76 Å. The values along them are very unsure: the length of our pulls alone can part two equivalent directions by 10 × 10⁻⁶/K, as it did when hcp Zr was treated as orthorhombic. It leaves out electrons, spins, defects, melting and other changes of phase, and any anharmonicity beyond the modes' shift with strain.", "At 300 K the mean linear coefficient is 37.0 × 10⁻⁶/K: 24.1 along a, 36.9 along b and 50.2 along c. The mean coefficient is 33.9 at 100 K and 36.4 at 200 K. By 400 K its length along an axis has changed by over 1.7%, beyond which this first-order theory isn't trusted. At face value, and if the crystal stays solid, it gives an average of 37.4 from 300 to 1000 K, which isn't counted as a result. The modes and the stiffness are kept as at 0 K, so a real crystal's coefficient usually rises further when hot.", "At 300 K the coefficient is the mean Grüneisen parameter, 2.26, times the heat capacity, 1.50 J/(K cm³), over three times the bulk modulus, 30.5 GPa by Reuss's bound, all at the volume that zero-point motion gives at 0 K. The first two multiply to the thermal pressure coefficient, by which the pressure rises at fixed volume: 3.38 MPa/K.", "The lowest third of the modes, at 45 cm⁻¹ on average and with 57% of their kinetic energy on Bi, have a Grüneisen parameter of 5.07, and add 28.8 × 10⁻⁶/K to the mean coefficient. For the middle third (131 cm⁻¹ on average, 70% on S, which may mix unlike modes) those are 0.74 and 4.1, and for the highest (218 cm⁻¹, 97% on S) 0.79 and 4.1.", "If the cell were held, the thermal pressure would grow by 2.16 along a, 5.18 along b and 5.13 along c, in MPa/K. The compliances that turn that into strain, at the volume of 0 K, are S₁₁ = 25.2, S₂₂ = 15.8, S₃₃ = 16.1, S₁₂ = −5.96, S₁₃ = 0.10 and S₂₃ = −6.25 per TPa.", "Zero-point motion changes the static crystal's volume by +0.41%, and warming to 300 K by a further +3.06%. The bulk modulus, 32.0 GPa in the static crystal, changes far more steeply with that than a crystal's usually does. So the 18.4 GPa that it comes to when warm isn't counted as a result, and the coefficients, which are divided by it, are less sure. The heat capacity at 300 K is 23.9 J/(K·mol of atoms) at constant volume, and 25.7 at constant pressure."]}, "run_times": {"this_calculation": ["The learned potential PET-MAD, relaxation (28 atoms): 17 s on 4 vCPUs (Intel Xeon).", "The learned potential PET-MAD, relaxation, and quasi-harmonic phonons in supercells (28-atom unit cell): 8.1 min on 4 vCPUs (Intel Xeon).", "Together these used 34 vCPU-minutes."]}}